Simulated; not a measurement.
{"series": "Ti(CH3)F3* → TiF3* + CH3*, on the clean faces of conductors", "what_changes": "the face", "about": "These values are gathered from the members' own records, and the series may have further members that aren't given here. A pair of members is compared in the methods that have both. The methods disagree on it if two put it in opposite orders, each by more than any stated margin, and it's otherwise too close to tell if one is within that margin. Signs are counted likewise. A percentage is null where the mean size is within the margin. Agreement between methods doesn't show that they're right.", "quantities": [{"quantity": "the reaction's energy, in eV", "methods_and_checks": ["Plane-wave PAW DFT. rev-vdW-DF2 made the structures and vibrations, from starts that learned potentials proposed, and r²SCAN+rVV10, optB88-vdW and RPBE are single points on those structures. optB88-vdW is close kin to rev-vdW-DF2, so their agreement shows little, and RPBE has no dispersion, so it binds large fragments too weakly. A star marks what is adsorbed. Each fragment is alone in its cell on a clean face, where a film that grows is crowded and rough. Energies are electronic, with no zero-point energy unless they say so. Against 9 binding energies of H, O and small molecules on Ru, Rh and Ir, derived from measurements, the mean absolute error was 0.33 eV (29% of the mean size) in rev-vdW-DF2, 0.49 (43%) in r²SCAN+rVV10, 0.33 (29%) in optB88-vdW and 0.29 (25%) in RPBE. In rev-vdW-DF2, all of them were too strong. RPBE's error is mostly that of NH₃ and two alkanes, which it binds too weakly or not at all. In rev-vdW-DF2, 7 differences between them of over 0.2 eV (0.61 on average) were 25% off, and 100% had the right sign. So rev-vdW-DF2 missed our pass mark (0.2 eV and 25%, with differences under 50% off and 85% right in sign). Trends between faces are barely tested. No measured case had a halogen, a precursor or a large ligand, or was on Mo or a compound. In all 26 whole reactions that were checked against tabulated enthalpies (of metal halides, carbonyls and RuO₄), all four methods put the way from the gaseous precursor to the film too far uphill, by a mean 1.6 to 1.9 eV a molecule (47% to 57% of the mean size). Their spread doesn't show this error, and how it's shared among the steps is unknown."], "members": [{"member": "Al₃Ti(110)", "note": "TiF3* has a moment in r²SCAN+rVV10 that differs from rev-vdW-DF2's by over 2 μB, so that energy may include the slab's own magnetism.", "rev-vdW-DF2": 0.64, "r²SCAN+rVV10": 0.63, "optB88-vdW": 0.6, "RPBE": 0.44}, {"member": "γ-TiAl(110)", "note": "TiF3* has a moment, but r²SCAN+rVV10 would make the whole slab a magnet. So that method ran without spin, and its energy includes rev-vdW-DF2's change with spin, of -0.01 eV. TiF3* has a moment in RPBE that differs from rev-vdW-DF2's by over 2 μB, so that energy may include the slab's own magnetism.", "rev-vdW-DF2": 0.68, "r²SCAN+rVV10": 0.84, "optB88-vdW": 0.65, "RPBE": 0.46}], "agreement": {"margin": 0.05, "all methods but RPBE": {"on_each_member's_sign": {"agree": 2, "disagree": 0}, "on_each_pair's_order": {"agree": 0, "disagree": 0, "too_close_to_tell": 1}}, "all methods": {"on_each_member's_sign": {"agree": 2, "disagree": 0}, "on_each_pair's_order": {"agree": 0, "disagree": 0, "too_close_to_tell": 1}}, "r²SCAN+rVV10 against rev-vdW-DF2": {"on_each_member's_sign": {"agree": 2, "disagree": 0}, "on_each_pair's_order": {"agree": 0, "disagree": 0, "too_close_to_tell": 1}, "mean_difference": 0.075, "mean_absolute_difference_as_percent_of_the_mean_size": 12.9, "mean_absolute_difference_in_changes_between_members_as_percent_of_their_mean_size": null}, "optB88-vdW against rev-vdW-DF2": {"on_each_member's_sign": {"agree": 2, "disagree": 0}, "on_each_pair's_order": {"agree": 0, "disagree": 0, "too_close_to_tell": 1}, "mean_difference": -0.035, "mean_absolute_difference_as_percent_of_the_mean_size": 5.3, "mean_absolute_difference_in_changes_between_members_as_percent_of_their_mean_size": null}, "RPBE against rev-vdW-DF2": {"on_each_member's_sign": {"agree": 2, "disagree": 0}, "on_each_pair's_order": {"agree": 0, "disagree": 0, "too_close_to_tell": 1}, "mean_difference": -0.21, "mean_absolute_difference_as_percent_of_the_mean_size": 31.8, "mean_absolute_difference_in_changes_between_members_as_percent_of_their_mean_size": null}}}, {"quantity": "the barrier, as the rise from the reactants to the highest of them, the top and the products, in eV", "methods_and_checks": ["Plane-wave PAW DFT. rev-vdW-DF2 made the structures and vibrations, from starts that learned potentials proposed, and r²SCAN+rVV10, optB88-vdW and RPBE are single points on those structures. optB88-vdW is close kin to rev-vdW-DF2, so their agreement shows little, and RPBE has no dispersion, so it binds large fragments too weakly. A star marks what is adsorbed. Each fragment is alone in its cell on a clean face, where a film that grows is crowded and rough. Energies are electronic, with no zero-point energy unless they say so. Against 15 barriers of small molecules on Ru, Rh, Ir and NiAl, derived from measurements (three are those of functionals that match molecular beams, one of them RPBE), the mean absolute error was 0.41 eV (46% of the mean size) in rev-vdW-DF2, 0.50 (55%) in r²SCAN+rVV10, 0.35 (39%) in optB88-vdW and 0.16 (18%) in RPBE. On average rev-vdW-DF2 put the 7 from the gas 0.56 eV (77%) too low, the 5 splittings on the surface 0.29 eV (31%) too low and the 3 recombinations 0.28 eV (22%) too high. In rev-vdW-DF2, 29 differences between them of over 0.2 eV (0.87 on average) were 58% off, and 86% had the right sign. So rev-vdW-DF2 missed our pass mark (0.2 eV and 25%, with differences under 50% off and 85% right in sign). RPBE met it. Trends between faces are barely tested. No measured case had a halogen, a precursor or a large ligand, or was on Mo or a silicide. In all 26 whole reactions that were checked against tabulated enthalpies (of metal halides, carbonyls and RuO₄), all four methods put the way from the gaseous precursor to the film too far uphill, by a mean 1.6 to 1.9 eV a molecule (47% to 57% of the mean size). Their spread doesn't show this error, and how it's shared among the steps is unknown."], "members": [{"member": "Al₃Ti(110)", "note": "TiF3* has a moment in r²SCAN+rVV10 that differs from rev-vdW-DF2's by over 2 μB, so that energy may include the slab's own magnetism.", "rev-vdW-DF2": 0.93, "r²SCAN+rVV10": 0.92, "optB88-vdW": 0.95, "RPBE": 0.83}, {"member": "γ-TiAl(110)", "note": "TiF3* has a moment, but r²SCAN+rVV10 would make the whole slab a magnet. So that method ran without spin, and its energy includes rev-vdW-DF2's change with spin, of -0.01 eV. TiF3* has a moment in RPBE that differs from rev-vdW-DF2's by over 2 μB, so that energy may include the slab's own magnetism.", "rev-vdW-DF2": 0.98, "r²SCAN+rVV10": 1.1, "optB88-vdW": 1.01, "RPBE": 0.96}], "agreement": {"margin": 0.05, "all methods but RPBE": {"on_each_member's_sign": {"agree": 2, "disagree": 0}, "on_each_pair's_order": {"agree": 0, "disagree": 0, "too_close_to_tell": 1}}, "all methods": {"on_each_member's_sign": {"agree": 2, "disagree": 0}, "on_each_pair's_order": {"agree": 0, "disagree": 0, "too_close_to_tell": 1}}, "r²SCAN+rVV10 against rev-vdW-DF2": {"on_each_member's_sign": {"agree": 2, "disagree": 0}, "on_each_pair's_order": {"agree": 0, "disagree": 0, "too_close_to_tell": 1}, "mean_difference": 0.055, "mean_absolute_difference_as_percent_of_the_mean_size": 6.8, "mean_absolute_difference_in_changes_between_members_as_percent_of_their_mean_size": null}, "optB88-vdW against rev-vdW-DF2": {"on_each_member's_sign": {"agree": 2, "disagree": 0}, "on_each_pair's_order": {"agree": 0, "disagree": 0, "too_close_to_tell": 1}, "mean_difference": 0.025, "mean_absolute_difference_as_percent_of_the_mean_size": 2.6, "mean_absolute_difference_in_changes_between_members_as_percent_of_their_mean_size": null}, "RPBE against rev-vdW-DF2": {"on_each_member's_sign": {"agree": 2, "disagree": 0}, "on_each_pair's_order": {"agree": 0, "disagree": 0, "too_close_to_tell": 1}, "mean_difference": -0.06, "mean_absolute_difference_as_percent_of_the_mean_size": 6.3, "mean_absolute_difference_in_changes_between_members_as_percent_of_their_mean_size": null}}}]}